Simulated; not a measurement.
{"formula": "CuFeS2", "space_group": "I-42d", "property": "relaxed structure and ground state", "method": {"name": "r²SCAN", "program": "dft", "in_general": "The crystal is relaxed with density functional theory in a plane-wave PAW code, using r²SCAN, a meta-GGA functional, with spin. DFT starts from a learned potential's guess (PET-MAD or PET-OMat) where that lies near the starting structure, and from the starting structure too where the guess goes far. A few collinear magnetic orders are tried wherever a moment survives, and the relaxation keeps the starting symmetry unless such an order lowers it. All this is at 0 K, for perfectly ordered crystals, without zero-point energy, spin–orbit coupling, a Hubbard U or long-range dispersion forces."}, "values": {"volume_Å3_per_atom": 18.0, "density_g_per_cm3": 4.23, "formation_energy_eV_per_atom": -0.539, "cohesive_energy_eV_per_atom": 4.16, "band_gap_eV": 0.48, "least_direct_gap_eV": 0.71, "magnetic_order": "antiferromagnetic", "net_spin_moment_μB_per_formula_unit": 0.0, "largest_atomic_spin_moment_μB": 3.36}, "structure": {"cell": {"a": 5.262, "c": 10.398}, "sites": [["Cu", "4a", 0, 0, 0], ["Fe", "4b", 0, 0, 0.5], ["S", "8d", 0.2548, 0.25, 0.125]], "relaxed_in": "r²SCAN", "starting_structure": "a measured one from the Crystallography Open Database", "before_relaxation": {"space_group": "I-42d", "cell": {"a": 5.289, "c": 10.422}, "sites": [["Cu", "4a", 0, 0, 0], ["Fe", "4b", 0, 0, 0.5], ["S", "8d", 0.2574, 0.25, 0.125]]}}, "measured": ["Measured at an unlisted temperature: a = 5.289 Å and c = 10.422 Å (Elliot, Acta Crystallographica B, 2010; COD 2104742). The relaxed volume is 1.2% smaller. In the measured cell, the relaxed fractional coordinates put every atom within 0.02 Å of its measured place."], "notes_on_the_results": {"notes": ["Relaxed CuFeS₂: space group I-42d, 8 atoms in the primitive cell, 18.00 Å³ per atom, 4.23 g/cm³", "Neighbours: Cu has 4 S at 2.28 Å [CuS₄ tetrahedron]. Fe has 4 S at 2.26 Å [FeS₄ tetrahedron]. S has 2 Fe at 2.26 Å and 2 Cu at 2.28 Å. The shortest Cu–Cu distance is 3.70 Å, Cu–Fe 3.70 Å and Fe–Fe 3.70 Å.", "Formation energy: −0.539 eV per atom, from fcc Cu (space group Fm-3m), ferromagnetic bcc Fe (space group Im-3m) and orthorhombic S₈ (space group Fddd).", "Magnetism: antiferromagnetic, with no net moment. Spins are opposed in all of the Fe–Fe pairs at 3.70 Å and in none at 5.26 Å. The spins form alternating (001) layers, 2.6 Å apart. The moments within atomic spheres, whose radii are about 0.4 of each atom's shortest bond and so grow with it, are Fe ±3.36 μB.", "This is the lowest state found from 11 collinear starts. On the structure relaxed from parallel spins, rougher runs with fewer k-points give the states these energies in meV per Fe, by the share of Fe–Fe pairs that are opposed: this order (all at 3.72 Å and none at 5.28 Å), −366; 3/4 at 3.72 Å and half at 5.28 Å, −300; half at 3.72 Å and none at 5.28 Å, −203; half at 3.72 Å and all at 5.28 Å, −194; parallel, 0. With each relaxed and with the full k-points, this state lies 392 meV per Fe below parallel spins. The list leaves out further states, from −124 up. In the list, the state at 0 is a metal.", "Band gap (r²SCAN): 0.48 eV, indirect, from the zone-boundary point k = (0.5, 0.5, 0) to the zone-boundary point k = (0, 0, 1). The least direct gap is 0.71 eV, at the zone-boundary point k = (0.5, 0.5, 0). Here k is in the reciprocal axes of the conventional cell."]}, "run_times": {"this_calculation": ["r²SCAN single point, 13 runs (8 atoms): from 5 s (245 k-points, light settings) to 41 s (600 k-points, spin-polarised) on 4 vCPUs (AMD EPYC), summing to 4.0 min.", "r²SCAN single point, 4 runs (16 atoms, 128 k-points, spin-polarised, light settings): 22 to 98 s each on 16 vCPUs, summing to 4.0 min.", "r²SCAN relaxation, 4 runs (spin-polarised): from 33 s (8 atoms, 147 k-points, 5 steps) to 1.8 min (16 atoms, 60 k-points, 6 steps) on 16 vCPUs (AMD EPYC), summing to 4.4 min.", "r²SCAN single point with band energies (8 atoms, 245 k-points, bands at 127 k-points, spin-polarised): 27 s on 16 vCPUs (AMD EPYC).", "r²SCAN single point with band energies (8 atoms, 245 k-points, bands at 8 k-points, spin-polarised): 33 s on 4 vCPUs (AMD EPYC).", "Together these used 2.7 vCPU-hours."]}}